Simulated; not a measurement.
{"step": "CHC* → C2* + H*", "face": "CoSi(100)", "about": "Part of a network of reactions for the thermal atomic layer deposition of CoSi on itself. The slab was cut from the crystal at rev-vdW-DF2's lattice (a = 4.419 Å), and is 7.5 Å thick, with its lowest 50% of atoms held and Co and Si outermost. In rev-vdW-DF2 it had the lowest surface energy, by only 1 to 3%, of 29 endings of 6 low-index faces that aren't polar, each in its smallest cell, at chemical potentials midway between those of the film's equilibria with its two neighbouring solids. In rev-vdW-DF2's tests of this slab with Cl, CO and an adatom, a finer k-mesh than the energies' moved an energy of adsorption by up to 0.008 eV (0.5%), a wider cell (where the site was the same) by 0.005 eV (0.3%), and more held layers by 0.01 eV (0.7%), where the percentages are of those energies' mean size. The clean slab has no moment in rev-vdW-DF2, but r²SCAN+rVV10 has a magnetic state that is 20 meV an atom lower, which isn't used.", "method": "Plane-wave PAW DFT in our DFT code. rev-vdW-DF2 made the structures and vibrations, from starts that learned potentials proposed, and r²SCAN+rVV10, optB88-vdW and RPBE are single points on those structures. optB88-vdW is close kin to rev-vdW-DF2, so their agreement shows little, and RPBE has no dispersion, so it binds large fragments too weakly. A star marks what is adsorbed. Each fragment is alone in its cell on a clean face, where a film that grows is crowded and rough. Energies are electronic, with no zero-point energy unless they say so. The slab is Co48Si48, with its lowest 48 atoms held, in a cell of 1.17 nm² by 22.5 Å, with a dipole correction. Its k-mesh is 2×2 shifted for structures and 3×3 for energies, which are extrapolated from a Gaussian smearing of 0.2 eV. Each energy had a search for lower electronic states. rev-vdW-DF2's also tested for a magnet, and the other methods have spin only where it found one. Wavenumbers are with the slab held still, so by the reduced mass the stretch of a bond to one of its atoms is too low, by up to about half where that atom is much the lighter. Reactants and products are each at their lowest found, and apart, from runs that aren't among those timed here. Atoms count as bonded within 1.22 times the sum of their covalent radii plus 0.1 Å, and hollows of different stacking aren't told apart.", "search": "The learned potential PET-MAD began 18 scans and 40 guesses with the bonds half made, and refined the lowest, which it also tried at 24 other places. Another learned potential climbed from 32 copies of the lowest tops. DFT tried 3 of the lowest paths, and a lower one may exist. Moves between sites and conformers are taken to be faster than the step. One calculator jumped between all these structures, which is the likely cause of any warning on its trajectory's energy.", "known_errors": ["Against 15 barriers of small molecules on Ru, Rh, Ir and NiAl, derived from measurements (three are those of functionals that match molecular beams, one of them RPBE), the mean absolute error was 0.41 eV (46% of the mean size) in rev-vdW-DF2, 0.50 (55%) in r²SCAN+rVV10, 0.35 (39%) in optB88-vdW and 0.16 (18%) in RPBE. On average rev-vdW-DF2 put the 7 from the gas 0.56 eV (77%) too low, the 5 splittings on the surface 0.29 eV (31%) too low and the 3 recombinations 0.28 eV (22%) too high. In rev-vdW-DF2, 29 differences between them of over 0.2 eV (0.87 on average) were 58% off, and 86% had the right sign. So rev-vdW-DF2 missed our pass mark (0.2 eV and 25%, with differences under 50% off and 85% right in sign). RPBE met it. Trends between faces are barely tested. No measured case had a halogen, a precursor or a large ligand, or was on Mo or a silicide.", "A random 162 steps were searched again on PET-MAD alone, about three times as hard and from another seed. In rev-vdW-DF2 its top was over 0.1 eV lower (about 14% of a typical barrier) in 24, and that much higher in 11. Only 10 of the lower ones were converged saddles that lead to the products, and those were at most 0.5 eV lower.", "As a test of the program alone, VASP made r²SCAN+rVV10 single points on the same structures for 1099 steps of smaller fragments without spin. Its barriers differed from our DFT code's by a mean 0.004 eV (0.6% of their mean size), and by at most 0.03."], "outcome": "The top is a saddle that was converged on DFT's forces, with a negative curvature along its mode. DFT relaxations from its two sides gave the structures before and after it. Those could stop at 0.05 eV/Å, so either may be a shelf and no true minimum.", "top_above_the_reactants_eV": {"rev-vdW-DF2": 0.83, "r²SCAN+rVV10": 0.72, "optB88-vdW": 1.0, "RPBE": 1.08, "range": "0.36 eV, 40% of their mean size (0.28 eV without RPBE)"}, "reaction_energy_eV": {"rev-vdW-DF2": 0.45, "r²SCAN+rVV10": 0.34, "optB88-vdW": 0.58, "RPBE": 0.64, "range": "0.30 eV, 60% of their mean size (0.24 eV without RPBE)", "signs": "agree"}, "rates": {"about": "By transition-state theory, at kT/h over the highest in free energy of the top and the two sides, with no tunnelling, diffusion or count of equivalent paths. Where two fragments meet, a constant is per site, and is to be multiplied by both coverages. The adsorbate's atoms vibrate harmonically on a rigid slab, with imaginary modes and those under 50 cm⁻¹ raised to that, which understates the entropy of what is loosely bound.", "°C": [200, 300, 400], "forward": {"rev-vdW-DF2_zero_point_change_to_the_top_eV": -0.14, "rev-vdW-DF2_prefactor_over_the_top_at_300_°C_per_s": "4.6e+12", "log10_rate_constant_per_s": {"rev-vdW-DF2": [5.3, 6.6, 7.5], "r²SCAN+rVV10": [6.5, 7.6, 8.4], "optB88-vdW": [3.5, 5.1, 6.3], "RPBE": [2.6, 4.4, 5.7], "range": [3.9, 3.2, 2.7], "range_without_RPBE": [3.0, 2.5, 2.1]}}, "backward": {"rev-vdW-DF2_zero_point_change_to_the_top_eV": -0.04, "rev-vdW-DF2_prefactor_over_the_top_at_300_°C_per_s": "1.3e+13", "log10_rate_constant_per_s": {"rev-vdW-DF2": [9.4, 10.1, 10.6], "r²SCAN+rVV10": [9.4, 10.1, 10.6], "optB88-vdW": [9.0, 9.8, 10.3], "RPBE": [8.8, 9.6, 10.2], "range": [0.6, 0.5, 0.4], "range_without_RPBE": [0.4, 0.3, 0.3]}}}, "in_rev-vdW-DF2": {"apart": {"CHC*": "C to 1 Co and 1 Si; C to 1 Co", "C2*": "C to 2 Co and 1 Si (×2)", "H*": "H to 1 Co and 1 Si"}, "along_the_path": {"before": {"eV_against_the_top_on_the_structures_mesh": -0.71, "parting_C2–H3_Å": 1.11, "bonded": "C to 2 Co and 1 Si (×2)"}, "top": {"eV_against_the_top_on_the_structures_mesh": 0.0, "parting_C2–H3_Å": 1.66, "bonded": "C to 2 Co and 1 Si (×2); H to 1 Co"}, "after": {"eV_against_the_top_on_the_structures_mesh": -0.3, "parting_C2–H3_Å": 2.67, "bonded": "C to 2 Co and 1 Si (×2); H to 1 Co and 1 Si"}}, "at_the_top": {"bonds_to_the_slab_Å": {"C1–Co(s)": [1.88, 2.31], "C1–Si(s)": [2.0], "C2–Co(s)": [1.83, 2.15], "C2–Si(s)": [1.94], "H3–Co(s)": [1.53]}, "own_bonds_Å": {"C1–C2": 1.33}, "bader_charge_e": -1.38, "bader_charges_e": {"C1": -0.56, "C2": -0.8, "H3": -0.02}, "work_function_eV": {"clean": 4.79, "with_it": 4.91}, "d_band_centre_of_the_bonded_atoms_when_clean_eV": -1.15, "largest_move_of_a_slab_atom_Å": 0.34, "wavenumbers_cm-1": "818i 276 289 367 458 496 560 1454 1788", "structure_Å": "C1 0.00 0.00 1.12; C2 -0.93 0.94 0.97; H3 -1.95 2.10 1.55; Co(s) 0.22 1.22 -0.82; Si(s) -1.42 -0.56 -0.17; Co(s) 0.83 -1.27 0.02; Co(s) -2.21 1.87 0.06"}}, "run_times": ["a search for a fragment's poses with the learned potential PET-MAD (99 atoms): 186 s on 16 vCPUs (AMD EPYC).", "a search for a step's saddles with the learned potential PET-MAD (99 atoms): 497 s on 16 vCPUs (AMD EPYC).", "rev-vdW-DF2 search for a saddle and its ends in our DFT code, with the learned potential PET-MAD choosing the steps (99 atoms): 1,004 s on 16 vCPUs (AMD EPYC).", "rev-vdW-DF2 relaxation of a slab in our DFT code (96 atoms): 26 s on 16 vCPUs (AMD EPYC).", "rev-vdW-DF2 single point on a slab in our DFT code, with a search for lower electronic states, 3 runs (96 to 99 atoms): 20 to 521 s each on 16 vCPUs (AMD EPYC).", "r²SCAN+rVV10 single point on a slab in our DFT code, with a search for lower electronic states, 2 runs (96 to 99 atoms): 140 to 200 s each on 16 vCPUs (AMD EPYC).", "optB88-vdW single point on a slab in our DFT code, with a search for lower electronic states, 2 runs (96 to 99 atoms): 38 to 79 s each on 16 vCPUs (AMD EPYC).", "RPBE single point on a slab in our DFT code, with a search for lower electronic states, 2 runs (96 to 99 atoms): 33 to 63 s each on 16 vCPUs (AMD EPYC).", "searches for saddles and their ends with a learned potential, and not DFT (99 atoms): 25 s on one shared H100.", "rev-vdW-DF2 force constants of an adsorbate by finite differences in our DFT code (99 atoms): 507 s on 16 vCPUs (AMD EPYC)."]}